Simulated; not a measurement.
{"formula": "MnGa", "space_group": "I4/mmm", "property": "relaxed structure and formation energy", "method": {"name": "r²SCAN", "program": "dft", "known_error": "On magnetic metals in our tests, it missed measured formation enthalpies by 0.08 eV per atom and volumes by 2% on average. Its competing phases and elements may have used one too. Put on one zero, their energies agreed within 0.13 meV per atom in nine of ten, but about one magnetic run in fifty ended in another state."}, "notes": ["A learned potential took the relaxation's first steps, and DFT finished it. No distortion of lower symmetry was looked for, except any that an order of spins or orbitals brings, so the crystal may be unstable against one.", "The hull is built from a list of measured and predicted phases of these elements, in the same method. Most of those were relaxed by a learned potential and then loosely by DFT, which in a few left the potential's cell as it was.", "In our tests the cohesive energies of 22 transition metals missed by 0.4 eV per atom on average, and a compound carries its elements' errors in proportion.", "The states at the Fermi level are averaged over about 0.1 eV.", "The formation energy is relative to antiferromagnetic δ-Mn (lower in r²SCAN than its usual form) and α-Ga.", "r²SCAN can give a metal moments that are too large, or that the real one lacks, and can choose the wrong order.", "r²SCAN's large moments on Mn made several metals' volumes over 5% too large in our tests."], "structure": {"cell": {"a": 2.841, "c": 15.675}, "sites": [["Mn", "4e", 0, 0, 0.1938], ["Ga", "4e", 0, 0, 0.4206]], "relaxed_in": "r²SCAN", "before_relaxation": {"source": "a calculated one from the Alexandria database", "space_group": "I4/mmm", "cell": {"a": 2.737, "c": 14.654}, "sites": [["Mn", "4e", 0, 0, 0.207], ["Ga", "4e", 0, 0, 0.4128]]}}, "values": {"formation_energy_eV_per_atom": -0.116, "energy_above_hull_meV_per_atom": 119, "cohesive_energy_eV_per_atom": 3.15, "band_gap_eV": 0.0, "states_at_fermi_level_per_eV_per_atom": 0.63, "unenhanced_sommerfeld_coefficient_mJ_per_K2_per_mol_of_atoms": 1.49, "density_g_per_cm3": 6.55, "volume_Å3_per_atom": 15.81, "magnetic_order": "antiferromagnetic", "kind_of_order_is_decided_in_this_method": true, "net_moment_μB_per_formula_unit": 0.0, "dimensions_of_bonding": 3, "is_polar": false, "nearest_neighbours_Å": {"Ga–Ga": 2.49, "Mn–Mn": 2.67}, "neighbours": {"Mn": "8 Mn (4 at 2.67 and 4 at 2.84 Å) and 4 Ga at 2.69 Å [cuboctahedron]", "Ga": "5 Ga (1 at 2.49 and 4 at 2.84 Å) and 4 Mn at 2.69 Å"}, "lowest_mixture_of_other_formulas": [{"formula": "Mn6Ga5", "space_group": "P6_3/mmc", "share_of_atoms": 0.786, "formation_energy_eV_per_atom": -0.187, "structure_is_by_analogy": true}, {"formula": "MnGa2", "space_group": "P4/mmm", "share_of_atoms": 0.214, "formation_energy_eV_per_atom": -0.163, "structure_is_from": "Alexandria"}], "energy_above_that_mixture_meV_per_atom": 66}, "notes_on_the_results": {"notes": ["The crystal lies 119 meV per atom above another structure of this formula, one from the Materials Project in space group P4/mmm. That structure has a formation energy of −0.236 eV per atom and 14.1 Å³ per atom, and is listed with 2 atoms in its primitive cell. On its own mesh of k-points, that structure's gap is zero in r²SCAN. The Materials Project or the COD lists a sample in that space group."]}, "run_times": {"relaxation_and_ground_state": ["The learned potential PET-OMat, first guess at the structure, which DFT may not use (4 atoms): 8 s on 4 vCPUs (AMD EPYC).", "r²SCAN single point, 23 runs: from 4 s (4 atoms, 800 k-points, light settings) to 19 s (8 atoms, 676 k-points, spin-polarised) on 4 vCPUs (AMD EPYC), summing to 4.3 min.", "r²SCAN single point, 8 runs (spin-polarised): from 8 s (8 atoms, 400 k-points, light settings) to 26 s (8 atoms, 1,944 k-points) on 16 vCPUs (AMD EPYC), summing to 1.9 min.", "r²SCAN relaxation, 6 runs (4 atoms, 675 k-points, spin-polarised): from 10 s (2 steps) to 28 s (7 steps) on 4 vCPUs (AMD EPYC), summing to 2.0 min.", "r²SCAN relaxation, 10 runs (spin-polarised): from 8 s (8 atoms, 507 k-points, 4 steps) to 35 s (4 atoms, 3,456 k-points, 6 steps) on 16 vCPUs (AMD EPYC), summing to 3.9 min.", "r²SCAN single point with band energies (4 atoms, 3,456 k-points, bands at 312 k-points, spin-polarised): 15 s on 16 vCPUs (AMD EPYC).", "Together these used 2.0 vCPU-hours."]}}